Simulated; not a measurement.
{"formula": "Ba3Pd4Ge2", "space_group": "C2/m", "property": "plasma frequency and Fermi velocity", "method": {"name": "r²SCAN", "program": "The DFT code and BoltzTraP2 26.3.1", "known_error": "In our tests on 28 metals, its plasma frequencies missed the measured ones by 13% in the median and were mostly too high, most of all in the magnets Fe and FeSn, at 1.7 and 2.6 times the measured."}, "notes": ["BoltzTraP2 interpolated the bands from 1990 irreducible k-points. The sums over the Fermi surface are at 300 K, without spin–orbit coupling. The plasma frequency is Drude's, unscreened. All electrons are taken to have one mean free path λ, which isn't calculated. Correlations that make electrons heavier are left out."], "structure": {"cell": {"a": 11.535, "b": 4.494, "c": 8.939, "beta": 103.14}, "sites": [["Ba", "2a", 0, 0, 0], ["Ba", "4i", 0.3793, 0, 0.6117], ["Pd", "4i", 0.091, 0, 0.6471], ["Pd", "4i", 0.2637, 0, 0.9156], ["Ge", "4i", 0.317, 0, 0.2089]], "relaxed_in": "r²SCAN", "starting_structure": "a calculated one from the Alexandria database"}, "values": {"plasma_frequency_eV": 3.19, "rms_fermi_velocity_1e5_m_per_s": 3.95, "resistivity_times_mean_free_path_1e-16_ohm_m2": 21.7, "lowest_plasma_frequency_eV": 1.23, "highest_plasma_frequency_eV": 4.49, "resistivity_times_mean_free_path_along_best_axis_1e-16_ohm_m2": 12.6, "resistivity_times_mean_free_path_along_worst_axis_1e-16_ohm_m2": 95.8}, "ground_state": {"method": "r²SCAN", "program": "dft", "energy_above_hull_meV_per_atom": 95, "magnetic_order": "none"}, "notes_on_the_results": {"notes": ["The plasma frequency is 4.49 eV along b, 2.97 at 21° from the normal to the ab plane and 1.23 at 12° from [10−1], with a root mean square of 3.19. On their own k-mesh, these sums have 0.63 states per eV and atom at the Fermi level.", "The resistivity times λ is 12.6 × 10⁻¹⁶ Ω m² along b, 20.7 at 22° from the normal to the ab plane and 95.8 at 11° from [10−1], with a harmonic mean of 21.7."]}, "run_times": {"this_property": ["r²SCAN single point with band energies, 8 runs (9 atoms, 200 k-points): from 10 s (bands at 112 k-points) to 48 s (bands at 320 k-points) on 16 vCPUs, summing to 3.6 min.", "BoltzTraP2, band interpolation and Boltzmann transport, 4 runs (9 atoms, 6 bands): from 3 s (112 irreducible k-points) to 17 s (1,990 irreducible k-points) on 4 vCPUs (Intel Xeon), summing to 27 s.", "Together these used 59 vCPU-minutes."]}}